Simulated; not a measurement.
{"formula": "K2CuVS4", "space_group": "Fddd", "property": "shifts of the vibrations at Γ with pressure", "method": {"name": "harmonic modes at Γ, from force constants by displacements in r²SCAN+rVV10, in cells with 2% less and more volume, with the shape and atoms relaxed", "program": "The DFT code, with our own scripts for the modes and their slopes", "known_error": "In our tests on 14 insulators without moments, half of 62 measured slopes, all under 10 cm⁻¹ per GPa, were met within 0.4, and nine in ten within 1.1."}, "notes": ["A Grüneisen parameter is −d ln ν/d ln V, and a slope is that times the frequency over the bulk modulus, both at zero pressure and 0 K.", "Under 50 cm⁻¹ neither a Grüneisen parameter nor a slope counts as a value, since a small error in the forces can change them much.", "In our tests, two codes' Grüneisen parameters differed by up to 0.15 for lines above 170 cm⁻¹, and mostly by up to 0.4 for those from 90 to 150, and none under 90 was compared. For a line near 90 cm⁻¹ that pressure softens fast, they were −5.9 and −4.4.", "Polar modes are taken at their transverse frequencies.", "The remaining notes are on the crystal's structure and ground state.", "r²SCAN+rVV10 puts Cu's and Ag's filled d levels too high, so such a compound's gap is typically 0.6 to 1.1 eV too narrow, and can close."], "values": {"highest_mode_slope_cm-1_per_GPa": 5.4, "highest_mode_gruneisen_parameter": 0.27, "least_gruneisen_parameter_of_modes_from_50_cm-1": 0.2, "modes": [{"frequency_cm-1": 37, "symmetry": "B3g", "allowed_in": "Raman", "gruneisen_parameter": null, "slope_cm-1_per_GPa": null, "kinetic_energy_and_motion": "S 39%, K 29%, Cu 19%"}, {"frequency_cm-1": 38, "symmetry": "B2g", "allowed_in": "Raman", "gruneisen_parameter": null, "slope_cm-1_per_GPa": null, "kinetic_energy_and_motion": "S 43%, Cu 29%, V 17%"}, {"frequency_cm-1": 53, "symmetry": "B3g", "allowed_in": "Raman", "gruneisen_parameter": 3.2, "slope_cm-1_per_GPa": 6.9, "kinetic_energy_and_motion": "S 61%, K 27%"}, {"frequency_cm-1": 65, "symmetry": "B3u", "allowed_in": "infrared", "gruneisen_parameter": 3.8, "slope_cm-1_per_GPa": 10.2, "kinetic_energy_and_motion": "S 76%, K 23%"}, {"frequency_cm-1": 70, "symmetry": "B1g", "allowed_in": "Raman", "gruneisen_parameter": 1.7, "slope_cm-1_per_GPa": 5.0, "kinetic_energy_and_motion": "Cu 56%, S 33%"}, {"frequency_cm-1": 86, "symmetry": "B2u", "allowed_in": "infrared", "gruneisen_parameter": 1.6, "slope_cm-1_per_GPa": 5.6, "kinetic_energy_and_motion": "K 71%, Cu 17%"}, {"frequency_cm-1": 89, "symmetry": "B2g", "allowed_in": "Raman", "gruneisen_parameter": 2.8, "slope_cm-1_per_GPa": 10.1, "kinetic_energy_and_motion": "K 97%"}, {"frequency_cm-1": 96, "symmetry": "B3u", "allowed_in": "infrared", "gruneisen_parameter": 2.9, "slope_cm-1_per_GPa": 11.5, "kinetic_energy_and_motion": "K 69%, S 27%"}, {"frequency_cm-1": 97, "symmetry": "B1u", "allowed_in": "infrared", "gruneisen_parameter": 1.2, "slope_cm-1_per_GPa": 4.9, "kinetic_energy_and_motion": "Cu 48%, K 35%, S 16%"}, {"frequency_cm-1": 105, "symmetry": "B1g", "allowed_in": "Raman", "gruneisen_parameter": 2.7, "slope_cm-1_per_GPa": 11.6, "kinetic_energy_and_motion": "K 89%"}, {"frequency_cm-1": 107, "symmetry": "B3g", "allowed_in": "Raman", "gruneisen_parameter": 3.1, "slope_cm-1_per_GPa": 13.7, "kinetic_energy_and_motion": "K 54%, S 44%"}, {"frequency_cm-1": 112, "symmetry": "Ag", "allowed_in": "Raman", "gruneisen_parameter": 1.8, "slope_cm-1_per_GPa": 8.1, "kinetic_energy_and_motion": "K 95%"}, {"frequency_cm-1": 117, "symmetry": "B2g", "allowed_in": "Raman", "gruneisen_parameter": 0.8, "slope_cm-1_per_GPa": 4.0, "kinetic_energy_and_motion": "Cu 44%, S 43%"}, {"frequency_cm-1": 118, "symmetry": "B3u", "allowed_in": "infrared", "gruneisen_parameter": 2.3, "slope_cm-1_per_GPa": 11.1, "kinetic_energy_and_motion": "K 82%"}, {"frequency_cm-1": 119, "symmetry": "B2u", "allowed_in": "infrared", "gruneisen_parameter": 1.8, "slope_cm-1_per_GPa": 8.9, "kinetic_energy_and_motion": "K 65%, Cu 30%"}, {"frequency_cm-1": 123, "symmetry": "B1g", "allowed_in": "Raman", "gruneisen_parameter": 1.5, "slope_cm-1_per_GPa": 7.6, "kinetic_energy_and_motion": "S 56%, V 19%, Cu 15%"}, {"frequency_cm-1": 123, "symmetry": "B1u", "allowed_in": "infrared", "gruneisen_parameter": 2.2, "slope_cm-1_per_GPa": 10.9, "kinetic_energy_and_motion": "K 40%, S 36%, V 16%"}, {"frequency_cm-1": 127, "symmetry": "B2u", "allowed_in": "infrared", "gruneisen_parameter": 1.9, "slope_cm-1_per_GPa": 9.8, "kinetic_energy_and_motion": "S 39%, K 38%"}, {"frequency_cm-1": 127, "symmetry": "Au", "allowed_in": "neither Raman nor infrared", "gruneisen_parameter": 1.9, "slope_cm-1_per_GPa": 9.7, "kinetic_energy_and_motion": "K 98%"}, {"frequency_cm-1": 128, "symmetry": "B3g", "allowed_in": "Raman", "gruneisen_parameter": 2.1, "slope_cm-1_per_GPa": 10.8, "kinetic_energy_and_motion": "K 89%"}, {"frequency_cm-1": 131, "symmetry": "B2g", "allowed_in": "Raman", "gruneisen_parameter": 2.0, "slope_cm-1_per_GPa": 10.9, "kinetic_energy_and_motion": "K 88%"}, {"frequency_cm-1": 186, "symmetry": "B2u", "allowed_in": "infrared", "gruneisen_parameter": 0.48, "slope_cm-1_per_GPa": 3.7, "kinetic_energy_and_motion": "S 78%, V 19%"}, {"frequency_cm-1": 187, "symmetry": "B1u", "allowed_in": "infrared", "gruneisen_parameter": 0.67, "slope_cm-1_per_GPa": 5.2, "kinetic_energy_and_motion": "S 78%, V 19%"}, {"frequency_cm-1": 188, "symmetry": "Au", "allowed_in": "neither Raman nor infrared", "gruneisen_parameter": 0.67, "slope_cm-1_per_GPa": 5.1, "kinetic_energy_and_motion": "S 98%"}, {"frequency_cm-1": 189, "symmetry": "B1g", "allowed_in": "Raman", "gruneisen_parameter": 0.58, "slope_cm-1_per_GPa": 4.5, "kinetic_energy_and_motion": "S 73%, V 24%"}, {"frequency_cm-1": 191, "symmetry": "Ag", "allowed_in": "Raman", "gruneisen_parameter": 1.08, "slope_cm-1_per_GPa": 8.4, "kinetic_energy_and_motion": "S 95%"}, {"frequency_cm-1": 200, "symmetry": "B2g", "allowed_in": "Raman", "gruneisen_parameter": 0.85, "slope_cm-1_per_GPa": 7.0, "kinetic_energy_and_motion": "S 74%, V 22%"}, {"frequency_cm-1": 208, "symmetry": "B3u", "allowed_in": "infrared", "gruneisen_parameter": 0.64, "slope_cm-1_per_GPa": 5.5, "kinetic_energy_and_motion": "Cu 60%, S 29%"}, {"frequency_cm-1": 212, "symmetry": "B3g", "allowed_in": "Raman", "gruneisen_parameter": 0.77, "slope_cm-1_per_GPa": 6.7, "kinetic_energy_and_motion": "Cu 60%, S 29%"}, {"frequency_cm-1": 244, "symmetry": "B1u", "allowed_in": "infrared", "gruneisen_parameter": 0.77, "slope_cm-1_per_GPa": 7.7, "kinetic_energy_and_motion": "S 80%, Cu 20%; stretches Cu–S"}, {"frequency_cm-1": 245, "symmetry": "B1g", "allowed_in": "Raman", "gruneisen_parameter": 0.74, "slope_cm-1_per_GPa": 7.4, "kinetic_energy_and_motion": "S 80%, Cu 20%; stretches Cu–S"}, {"frequency_cm-1": 249, "symmetry": "B2g", "allowed_in": "Raman", "gruneisen_parameter": 0.74, "slope_cm-1_per_GPa": 7.5, "kinetic_energy_and_motion": "S 79%, Cu 20%; stretches Cu–S"}, {"frequency_cm-1": 250, "symmetry": "B2u", "allowed_in": "infrared", "gruneisen_parameter": 0.78, "slope_cm-1_per_GPa": 8.0, "kinetic_energy_and_motion": "S 78%, Cu 20%; stretches Cu–S"}, {"frequency_cm-1": 286, "symmetry": "Ag", "allowed_in": "Raman", "gruneisen_parameter": 0.49, "slope_cm-1_per_GPa": 5.7, "kinetic_energy_and_motion": "S 100%; stretches Cu–S"}, {"frequency_cm-1": 286, "symmetry": "Au", "allowed_in": "neither Raman nor infrared", "gruneisen_parameter": 0.5, "slope_cm-1_per_GPa": 5.9, "kinetic_energy_and_motion": "S 100%; stretches Cu–S"}, {"frequency_cm-1": 295, "symmetry": "B3u", "allowed_in": "infrared", "gruneisen_parameter": 0.42, "slope_cm-1_per_GPa": 5.1, "kinetic_energy_and_motion": "S 83%; stretches Cu–S"}, {"frequency_cm-1": 297, "symmetry": "B3g", "allowed_in": "Raman", "gruneisen_parameter": 0.42, "slope_cm-1_per_GPa": 5.2, "kinetic_energy_and_motion": "S 81%; stretches Cu–S"}, {"frequency_cm-1": 415, "symmetry": "Au", "allowed_in": "neither Raman nor infrared", "gruneisen_parameter": 0.2, "slope_cm-1_per_GPa": 3.4, "kinetic_energy_and_motion": "S 100%; stretches V–S"}, {"frequency_cm-1": 420, "symmetry": "Ag", "allowed_in": "Raman", "gruneisen_parameter": 0.27, "slope_cm-1_per_GPa": 4.7, "kinetic_energy_and_motion": "S 100%; stretches V–S"}, {"frequency_cm-1": 470, "symmetry": "B3u", "allowed_in": "infrared", "gruneisen_parameter": 0.26, "slope_cm-1_per_GPa": 5.0, "kinetic_energy_and_motion": "V 58%, S 40%; stretches V–S"}, {"frequency_cm-1": 472, "symmetry": "B2u", "allowed_in": "infrared", "gruneisen_parameter": 0.23, "slope_cm-1_per_GPa": 4.4, "kinetic_energy_and_motion": "V 51%, S 48%; stretches V–S"}, {"frequency_cm-1": 478, "symmetry": "B3g", "allowed_in": "Raman", "gruneisen_parameter": 0.29, "slope_cm-1_per_GPa": 5.7, "kinetic_energy_and_motion": "V 56%, S 43%; stretches V–S"}, {"frequency_cm-1": 478, "symmetry": "B1u", "allowed_in": "infrared", "gruneisen_parameter": 0.27, "slope_cm-1_per_GPa": 5.3, "kinetic_energy_and_motion": "S 50%, V 49%; stretches V–S"}, {"frequency_cm-1": 482, "symmetry": "B2g", "allowed_in": "Raman", "gruneisen_parameter": 0.26, "slope_cm-1_per_GPa": 5.1, "kinetic_energy_and_motion": "S 50%, V 49%; stretches V–S"}, {"frequency_cm-1": 492, "symmetry": "B1g", "allowed_in": "Raman", "gruneisen_parameter": 0.27, "slope_cm-1_per_GPa": 5.4, "kinetic_energy_and_motion": "S 53%, V 46%; stretches V–S"}], "bulk_modulus_GPa": 24, "percent_change_of_axes_for_1_percent_of_volume": {"a": 0.11, "b": 0.46, "c": 0.43}}, "structure": {"origin_choice": 2, "cell": {"a": 5.378, "b": 12.738, "c": 22.366}, "sites": [["K", "16g", 0.125, 0.125, 0.4454], ["Cu", "8a", 0.125, 0.125, 0.125], ["V", "8b", 0.125, 0.125, 0.625], ["S", "32h", 0.1068, 0.2762, 0.9306]], "relaxed_in": "r²SCAN+rVV10", "starting_structure": "a calculated one from the Materials Project"}, "ground_state": {"method": "r²SCAN+rVV10", "program": "dft", "energy_above_hull_meV_per_atom": 0, "magnetic_order": "none"}, "notes_on_the_results": {"notes": ["A separate calculation of its harmonic spectrum, by frozen waves, found no imaginary mode at its own wavevectors."]}, "run_times": {"this_property": ["r²SCAN+rVV10 relaxation in a fixed cell, 6 runs (16 atoms, 160 k-points): from 14 s (1 step) to 23 s (3 steps) on 16 vCPUs (AMD EPYC), summing to 2.0 min.", "r²SCAN+rVV10 finite-difference Γ-point phonons with their ground state, 3 runs (16 atoms, 48 k-points): 1.8 to 2.1 min each on 16 vCPUs (Intel Xeon), summing to 5.9 min.", "Together these used 2.1 vCPU-hours."]}}